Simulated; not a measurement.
{"formula": "LiTiO(AsO4)", "space_group": "Pnma", "property": "band gap under pressure", "method": {"name": "r²SCAN, from cells of slightly less and more volume with the shape and atoms relaxed, at 0 K", "program": "dft", "known_error": "In our tests of r²SCAN on nine mostly stiff crystals without moments, the gap's dE/d ln V was on average 1.0 eV from the measured one and its dE/dP 7 meV per GPa, though a soft crystal's error per GPa can be many times that."}, "notes": ["The remaining notes are on the crystal's structure and ground state.", "In a wide-gap oxide of Ti, V, Nb, Ta, Mo or W, the gap in r²SCAN is typically 0 to 15% below the measured edge of absorption, by our tests."], "caution": "Some of these results are doubtful; see the notes after them.", "structure": {"cell": {"a": 7.506, "b": 6.589, "c": 7.46}, "sites": [["Li", "4a", 0, 0, 0], ["Ti", "4c", 0.1641, 0.25, 0.2756], ["As", "4c", 0.3734, 0.25, 0.8694], ["O", "4c", 0.0627, 0.25, 0.5099], ["O", "4c", 0.1888, 0.25, 0.9993], ["O", "4c", 0.3845, 0.25, 0.3348], ["O", "8d", 0.126, 0.5459, 0.2352]], "relaxed_in": "r²SCAN", "starting_structure": "a calculated one from the Materials Project"}, "values": {"gap_slope_with_pressure_meV_per_GPa": 6.0, "gap_slope_with_log_volume_eV": -0.59, "least_direct_gap_slope_with_log_volume_eV": -1.18, "hydrostatic_bulk_modulus_GPa": 97.3}, "ground_state": {"method": "r²SCAN", "program": "dft", "energy_above_hull_meV_per_atom": 0, "band_gap_eV": 3.83, "magnetic_order": "none"}, "notes_on_the_results": {"notes": ["With 2% less and more volume (steps of 0.02 in ln V), and the shape and atoms relaxed, the pressure changes by +2.08 and −1.81 GPa, which is a bulk modulus of 97.3 GPa. Each 1% of volume changes a by 0.48%, b by 0.15% and c by 0.38%.", "The r²SCAN gap changes by +13 meV when squeezed and by −10 meV when stretched, so dE/d ln V is −0.59 eV and dE/dP is 6.0 meV per GPa.", "The least direct gap changes by +25 meV when squeezed and by −22 meV when stretched, so its dE/d ln V is −1.18 eV and its dE/dP is 12.2 meV per GPa.", "A slope of under 1 eV in the volume is within the method's error, so even its sign is unsure."]}, "run_times": {"this_property": ["r²SCAN relaxation in a fixed cell, 8 runs (32 atoms, 120 k-points): from 15 s (2 steps) to 40 s (6 steps) on 16 vCPUs (AMD EPYC), summing to 3.6 min.", "r²SCAN single point with band energies, 3 runs (32 atoms, 36 k-points, bands at 49 k-points): 15 s each on 16 vCPUs (AMD EPYC), summing to 45 s.", "Together these used 70 vCPU-minutes."]}}